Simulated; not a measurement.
{"formula": "CaSiO3", "space_group": "P2_1/m", "property": "relaxed structure and formation energy", "method": {"name": "r²SCAN", "program": "dft", "known_error": "On oxides and halides in our tests, it missed measured formation enthalpies by 0.07 eV per atom and volumes by 1% on average. Its competing phases and elements may have used any of our builds. Put on one zero, their energies agreed within 0.13 meV per atom in nine of ten, but about one magnetic run in fifty ended in another state."}, "notes": ["The hull is built from a list of measured and predicted phases of these elements, in the same method. Most of those were relaxed by a learned potential and then loosely by DFT, which in a few left the potential's cell as it was.", "A label such as Ca1 counts that element's sites, in the structure's order.", "The formation energy is relative to fcc Ca, diamond Si and O₂ molecules.", "The gap in r²SCAN is typically 20 to 30% too narrow, by our tests."], "values": {"formation_energy_eV_per_atom": -3.22, "energy_above_hull_meV_per_atom": 56, "cohesive_energy_eV_per_atom": 6.28, "band_gap_eV": 5.17, "gap_is_direct": false, "least_direct_gap_eV": 5.28, "density_g_per_cm3": 2.94, "volume_Å3_per_atom": 13.1, "magnetic_order": "none", "dimensions_of_bonding": 3, "is_polar": false, "nearest_neighbours_Å": {"Si–O": 1.59, "Ca–O": 2.23}, "neighbours": {"Ca1": "6 O (2 at 2.33, 3 at 2.38 and 1 at 2.39 Å) [CaO₆ octahedron, angles 78 to 103°; 1 more O at 3.13 Å]", "Ca2": "8 O at 2.32 to 2.87 Å", "Ca3": "6 O at 2.23 to 2.58 Å", "Si1 and Si2": "4 O at 1.59 to 1.68 Å [SiO₄ tetrahedron, angles 99 to 121°]", "O1 and O3": "1 Si at 1.59 to 1.60 Å and 2 Ca at 2.23 to 2.39 Å", "O2": "2 Si at 1.66 Å (154° apart) and 2 Ca at 2.45 and 2.87 Å", "O4 and O5": "1 Si at 1.60 Å and 3 Ca at 2.30 to 2.66 Å", "O6": "2 Si at 1.64 and 1.68 Å (132° apart) and 1 Ca at 2.58 Å"}, "shortest_distances_of_other_pairs_Å": {"Si–Si": 3.04, "Ca–Si": 3.1, "Ca–Ca": 3.24}, "lowest_mixture_of_other_formulas": [{"formula": "Ca3Si2O7", "space_group": "Ima2", "share_of_atoms": 0.8, "formation_energy_eV_per_atom": -3.306, "structure_is_from": "the Materials Project"}, {"formula": "SiO2", "space_group": "P3_221", "share_of_atoms": 0.2, "formation_energy_eV_per_atom": -3.021, "structure_is_from": "the Materials Project"}], "energy_above_that_mixture_meV_per_atom": 28}, "measured": ["Measured on CaSiO3 (wollastonite (β), P-1): density 2.9 g/cm³.", "Measured on CaSiO3 (phase not stated): density 2.92 g/cm³ (given as specific gravity).", "Measured on CaSiO3 (P-1): formation enthalpy -1635 kJ/mol (298 K, Kubaschewski's thermochemical tables).", "Measured on CaSiO3 (wollastonite, P-1): formation enthalpy -1631 kJ/mol, or -3.3808 eV/atom (298.15 K).", "Measured on CaSiO3 (wollastonite, P-1): formation enthalpy -390.6 kcal/mol (298 K).", "Measured on CaSiO3 (P-1): volume 12.18 Å³/atom (diffraction).", "Measured on CaSiO3 (P-1): volume 12.56 Å³/atom (diffraction).", "Measured on CaSiO3 (P-1): volume 13.26 Å³/atom (diffraction)."], "structure": {"cell": {"a": 7.03, "b": 6.972, "c": 8.078, "beta": 97.02}, "sites": [["Ca", "2e", 0.0098, 0.25, 0.0105], ["Ca", "2e", 0.0943, 0.25, 0.6248], ["Ca", "2e", 0.6379, 0.25, 0.2958], ["Si", "2e", 0.5165, 0.25, 0.8616], ["Si", "4f", 0.2452, 0.0185, 0.3263], ["O", "2e", 0.2929, 0.25, 0.8767], ["O", "2e", 0.2988, 0.25, 0.3376], ["O", "2e", 0.6715, 0.25, 0.0242], ["O", "4f", 0.059, 0.517, 0.1944], ["O", "4f", 0.2051, 0.5462, 0.5085], ["O", "4f", 0.4414, 0.5634, 0.2611]], "relaxed_in": "r²SCAN", "before_relaxation": {"source": "a calculated one from the Open Quantum Materials Database", "space_group": "P-1", "cell": {"a": 6.91, "b": 6.92, "c": 8.12, "alpha": 91.71, "beta": 97.1, "gamma": 90.6}, "sites": [["Ca", "2i", 0.0102, 0.252, 0.0093], ["Ca", "2i", 0.0972, 0.2551, 0.6237], ["Ca", "2i", 0.3547, 0.7627, 0.7061], ["Si", "2i", 0.2425, 0.0242, 0.3248], ["Si", "2i", 0.2496, 0.4877, 0.3309], ["Si", "2i", 0.4842, 0.7475, 0.1356], ["O", "2i", 0.0491, 0.9943, 0.1935], ["O", "2i", 0.0608, 0.5192, 0.1965], ["O", "2i", 0.202, 0.555, 0.5123], ["O", "2i", 0.2043, 0.9562, 0.5052], ["O", "2i", 0.2878, 0.2471, 0.8813], ["O", "2i", 0.3077, 0.2562, 0.346], ["O", "2i", 0.325, 0.7374, 0.9737], ["O", "2i", 0.441, 0.9436, 0.2536], ["O", "2i", 0.4509, 0.5691, 0.2661]]}}, "notes_on_the_results": {"notes": ["DFT reaches this structure both by itself and after a learned potential has taken the relaxation's first steps. No distortion of lower symmetry was looked for, except any that an order of spins or orbitals brings, so the crystal may be unstable against one.", "The crystal's relaxation began in space group P-1 with 30 atoms in the primitive cell, and ended within 0.03 Å of the higher symmetry of space group P2_1/m.", "Through its 6 O, Ca1 shares a face with 1 Ca, edges with 2 Ca, and corners with 3 Ca (Ca–O–Ca 106 to 146°) and 6 Si. Through its 8 O, Ca2 shares a face with 1 Ca, edges with 3 Ca and 4 Si, and corners with 5 Ca and 1 Si. Through its 6 O, Ca3 shares edges with 1 Ca and 2 Si, and corners with 4 Ca (Ca–O–Ca 106 to 135°) and 5 Si. Through its 4 O, Si1 shares corners with 6 Ca and 2 Si (Si–O–Si 132°). Through its 4 O, Si2 shares edges with 3 Ca, and corners with 3 Ca and 2 Si (Si–O–Si 132 to 154°).", "The crystal lies 56 meV per atom above another structure of this formula, a measured one (COD 9005777) in space group P-1. That structure has a formation energy of −3.277 eV per atom and 13.2 Å³ per atom, and is listed with 30 atoms in its primitive cell. On its own mesh of k-points, that structure's gap is 5.6 eV in r²SCAN.", "No moments survive from a start with parallel spins.", "The band gap is indirect, from the zone-boundary point k = (0.5, 0, 0) to Γ. The least direct gap lies at Γ. Here k is in the reciprocal axes of the conventional cell."]}, "run_times": {"relaxation_and_ground_state": ["The learned potential PET-MAD, first guess at the structure, which DFT may not use (30 atoms): 28 s on 4 vCPUs (Intel Xeon).", "r²SCAN single point, 2 runs (30 atoms, 30 k-points, spin-polarised): 11 to 14 s each on 16 vCPUs (AMD EPYC).", "r²SCAN relaxation, 3 runs (30 atoms): from 9 s (16 k-points, 6 steps) to 26 s (30 k-points, 8 steps) on 16 vCPUs, summing to 59 s.", "r²SCAN single point with band energies, 2 runs (30 atoms, 30 k-points): 12 s (bands at 59 k-points) and 24 s (bands at 120 k-points) on 16 vCPUs (AMD EPYC).", "Together these used 34 vCPU-minutes."]}}